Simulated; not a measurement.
{"formula": "AgH2F3", "space_group": "C2/c", "property": "relaxed structure and formation energy", "method": {"name": "r²SCAN", "program": "dft", "known_error": "On oxides and halides in our tests, it missed measured formation enthalpies by 0.07 eV per atom and volumes by 1% on average. Its competing phases and elements may have used any of our builds. Put on one zero, their energies agreed within 0.13 meV per atom in nine of ten, but about one magnetic run in fifty ended in another state."}, "notes": ["The hull is built from a list of measured and predicted phases of these elements, in the same method. Most of those were relaxed by a learned potential and then loosely by DFT, which in a few left the potential's cell as it was.", "In our tests the cohesive energies of 22 transition metals missed by 0.4 eV per atom on average, and a compound carries its elements' errors in proportion.", "The formation energy leaves out zero-point energy, which matters with so much hydrogen.", "A label such as F1 counts that element's sites, in the structure's order.", "The formation energy is relative to fcc Ag, H₂ molecules and F₂ molecules.", "Our list of phases has no other structure of this formula, so none was compared.", "r²SCAN puts Cu's and Ag's filled d levels too high, so such a compound's gap is typically 1 to 2 eV too narrow, and can close."], "caution": "Some of these results are doubtful; see the notes after them.", "values": {"formation_energy_eV_per_atom": -1.502, "energy_above_hull_meV_per_atom": 15, "cohesive_energy_eV_per_atom": 3.2, "band_gap_eV": 2.74, "gap_is_direct": false, "least_direct_gap_eV": 2.76, "density_g_per_cm3": 4.53, "volume_Å3_per_atom": 10.19, "magnetic_order": "none", "dimensions_of_bonding": 3, "is_polar": false, "nearest_neighbours_Å": {"H–F": 1.02, "Ag–F": 2.43}, "neighbours": {"Ag": "9 F at 2.43 to 2.94 Å and 2 Ag at 3.16 Å", "H": "2 F at 1.02 and 1.31 Å (170° apart)", "F1": "2 H at 1.31 Å (99° apart) and 1 Ag at 2.43 Å", "F2": "1 H at 1.02 Å and 3 Ag (1 at 2.52, 1 at 2.54 and 1 at 2.70 Å)"}, "lowest_mixture_of_other_formulas": [{"formula": "AgH3F4", "space_group": "R-3c", "share_of_atoms": 0.667, "formation_energy_eV_per_atom": -1.554, "structure_is_by_analogy": true}, {"formula": "AgHF2", "space_group": "I4/mcm", "share_of_atoms": 0.333, "formation_energy_eV_per_atom": -1.444, "structure_is_by_analogy": true}], "energy_above_that_mixture_meV_per_atom": 15}, "structure": {"cell": {"a": 8.124, "b": 5.991, "c": 5.574, "beta": 115.6}, "sites": [["Ag", "4e", 0, 0.1251, 0.25], ["H", "8f", 0.1335, 0.423, 0.8011], ["F", "4e", 0, 0.7198, 0.25], ["F", "8f", 0.2202, 0.4473, 0.3233]], "relaxed_in": "r²SCAN", "before_relaxation": {"source": "a calculated one from the Alexandria database", "space_group": "C2/c", "cell": {"a": 8.267, "b": 6.096, "c": 7.223, "beta": 124.89}, "sites": [["Ag", "4e", 0, 0.0911, 0.25], ["H", "8f", 0.1405, 0.446, 0.8014], ["F", "4e", 0, 0.6802, 0.25], ["F", "8f", 0.2479, 0.4322, 0.341]]}}, "notes_on_the_results": {"notes": ["DFT reaches this structure both by itself and after a learned potential has taken the relaxation's first steps. No distortion of lower symmetry was looked for, except any that an order of spins or orbitals brings, so the crystal may be unstable against one.", "The crystal's relaxation moved far from the starting structure.", "Through its 9 F, Ag shares faces with 2 Ag, edges with 2 Ag, and corners with 6 Ag.", "No moments survive from a start with parallel spins.", "The band gap is indirect, from the zone-boundary point k = (1, 0, 0) to Γ. The least direct gap lies at Γ. Here k is in the reciprocal axes of the conventional cell."]}, "run_times": {"relaxation_and_ground_state": ["The learned potential PET-MAD, first guess at the structure, which DFT may not use (12 atoms): 10 s on 4 vCPUs (Intel Xeon).", "r²SCAN single point, 2 runs (12 atoms, spin-polarised): 8 s (80 k-points) and 8 s (60 k-points) on 4 vCPUs (Intel Xeon 6975P-C).", "r²SCAN relaxation, 3 runs (12 atoms): from 11 s (45 k-points, 11 steps) to 22 s (80 k-points, 10 steps) on 4 vCPUs (Intel Xeon), summing to 46 s.", "r²SCAN relaxation (12 atoms, 320 k-points, 2 steps): 5 s on 16 vCPUs (AMD EPYC).", "r²SCAN single point with band energies, 2 runs (12 atoms, 80 k-points): 5 s (bands at 10 k-points) and 7 s (bands at 132 k-points) on 4 vCPUs (Intel Xeon 6975P-C).", "Together these used 6.9 vCPU-minutes."]}}